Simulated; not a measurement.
{"formula": "Na6GaF12", "space_group": "R-3", "property": "band gap", "method": {"name": "HSE06, without phonons or spin–orbit coupling", "program": "dft", "known_error": "We have no test on such magnets, and in our tests on 44 magnetic insulators of 3d metals HSE06 missed the measured gap by 0.7 eV on average."}, "notes": ["Coordinates of k are in the reciprocal axes of the conventional cell.", "The remaining notes are on the crystal's structure and ground state.", "r²SCAN can choose the wrong magnetic order, or give one to a crystal that really has none."], "values": {"band_gap_eV": 3.15, "gap_type": "direct", "valence_top_at": "zone-boundary point k = (0, 1, 0.5)", "conduction_bottom_at": "zone-boundary point k = (0, 1, 0.5)", "least_direct_gap_eV": 3.15, "sizes_of_the_largest_moments_within_atomic_spheres_μB": {"F": 0.49}}, "structure": {"cell": {"a": 9.693, "c": 9.13}, "sites": [["Na", "18f", 0.0564, 0.474, 0.3256], ["Ga", "3a", 0, 0, 0], ["F", "18f", 0.0419, 0.1819, 0.8883], ["F", "18f", 0.08, 0.2497, 0.3936]], "relaxed_in": "r²SCAN", "starting_structure": "a calculated one from the Alexandria database"}, "ground_state": {"method": "r²SCAN", "program": "dft", "energy_above_hull_meV_per_atom": 31, "band_gap_eV": 1.31, "magnetic_order": "ferromagnetic"}, "notes_on_the_results": {"notes": ["Both edges belong to the minority spin.", "The valence bands are as high at the zone-boundary point k = (0.5, 0.5, 0), to within 0.01 eV."]}, "run_times": {"this_property": ["HSE06 single point with band energies (19 atoms, 54 k-points, bands at 2 k-points, spin-polarised): 48 s on 16 vCPUs (AMD EPYC)."]}}